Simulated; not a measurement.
{"formula": "Tl4OIBr", "space_group": "P2_1/m", "property": "relaxed structure and formation energy", "method": {"name": "r²SCAN+rVV10", "program": "our DFT code"}, "notes": ["A learned potential took the relaxation's first steps, and DFT finished it. No distortion of lower symmetry was looked for, except any that an order of spins or orbitals brings, so the crystal may be unstable against one.", "The values with spin–orbit coupling rest on a further run, with no atom moved. All the others leave it out. In our tests on six compounds, our DFT code and VASP differed by 0.01 eV per atom on average in the coupling's effect on the formation energy.", "The hull is built from a list of measured and predicted phases of these elements, in the same method. Most of those were relaxed by a learned potential and then loosely by DFT, which in a few left the potential's cell as it was.", "Without spin–orbit coupling, which lowers free atoms of Tl, Pb, Bi and Po, the cohesive energy is too high.", "A label such as Tl1 counts that element's sites, in the structure's order.", "Our list of phases has no other structure of this formula, so none was compared.", "The gap in r²SCAN+rVV10 is typically 20 to 30% too narrow, by our tests.", "With spin–orbit coupling a gap in r²SCAN+rVV10 is usually too narrow, so it needn't be nearer the real one than the gap without."], "structure": {"cell": {"a": 6.538, "b": 6.988, "c": 9.861, "beta": 103.63}, "sites": [["Tl", "2e", 0.1944, 0.25, 0.3385], ["Tl", "2e", 0.7875, 0.25, 0.966], ["Tl", "4f", 0.3391, 0.0018, 0.7199], ["O", "2e", 0.8534, 0.25, 0.2113], ["I", "2e", 0.8731, 0.25, 0.5954], ["Br", "2e", 0.2947, 0.25, 0.0134]], "relaxed_in": "r²SCAN+rVV10", "before_relaxation": {"source": "a calculated one from the Alexandria database", "space_group": "P2_1/m", "cell": {"a": 6.831, "b": 7.27, "c": 10.247, "beta": 103.85}, "sites": [["Tl", "2e", 0.193, 0.25, 0.3284], ["Tl", "2e", 0.7878, 0.25, 0.9694], ["Tl", "4f", 0.3179, 0.0017, 0.7209], ["O", "2e", 0.8573, 0.25, 0.2087], ["I", "2e", 0.871, 0.25, 0.593], ["Br", "2e", 0.2939, 0.25, 0.0137]]}}, "values": {"formation_energy_eV_per_atom": -0.765, "energy_above_hull_meV_per_atom": 12, "cohesive_energy_eV_per_atom": 2.94, "band_gap_eV": 2.3, "gap_is_direct": false, "least_direct_gap_eV": 2.34, "density_g_per_cm3": 7.89, "volume_Å3_per_atom": 31.28, "magnetic_order": "none", "formation_energy_with_spin_orbit_eV_per_atom": -0.687, "band_gap_with_spin_orbit_eV": 2.1, "least_direct_gap_with_spin_orbit_eV": 2.13, "dimensions_of_bonding": 3, "is_polar": false, "nearest_neighbours_Å": {"Tl–O": 2.29, "Tl–Br": 3.24, "Tl–I": 3.47}, "neighbours": {"Tl1": "1 O at 2.29 Å, 1 Br at 3.42 Å and 3 I (2 at 3.60 and 1 at 3.65 Å)", "Tl2": "1 O at 2.35 Å, 4 Br (1 at 3.24, 1 at 3.36 and 2 at 3.55 Å), 4 Tl (2 at 3.76 and 2 at 3.82 Å) and 1 I at 3.83 Å", "Tl3": "1 O at 2.35 Å, 2 Br at 3.44 and 3.57 Å, 2 Tl at 3.47 and 3.52 Å and 2 I at 3.47 and 3.56 Å", "O": "4 Tl (1 at 2.29 and 3 at 2.35 Å)", "I": "8 Tl at 3.47 to 3.83 Å", "Br": "9 Tl at 3.24 to 3.57 Å"}, "lowest_mixture_of_other_formulas": [{"formula": "Tl3OI", "space_group": "P6_3/mmc", "share_of_atoms": 0.714, "formation_energy_eV_per_atom": -0.706, "structure_is_from": "Alexandria"}, {"formula": "TlBr", "space_group": "Pm-3m", "share_of_atoms": 0.286, "formation_energy_eV_per_atom": -0.954, "structure_is_from": "the Materials Project"}], "energy_above_that_mixture_meV_per_atom": 12}, "notes_on_the_results": {"notes": ["Through its 1 O, 3 I and 1 Br, Tl1 shares faces with 2 Tl, edges with 7 Tl, and corners with 12 Tl (Tl–Br/I–Tl 63 to 154°). Through its 1 O, 1 I and 4 Br, Tl2 shares faces with 2 Tl, edges with 11 Tl, and corners with 14 Tl (Tl–Br/I–Tl 122 to 164°). Through its 1 O, 2 I and 2 Br, Tl3 shares faces with 3 Tl, edges with 6 Tl, and corners with 12 Tl (Tl–Br/I–Tl 63 to 149°).", "The formation energy is relative to hcp Tl, O₂ molecules, solid I₂ and solid Br₂.", "No moments survive from a start with parallel spins.", "The band gap is indirect, from the zone-boundary point k = (0.5, 0.5, −0.5) to a point near k = (0.38, 0, −0.47). The least direct gap lies at the zone-boundary point k = (0.5, 0, −0.5). Here k is in the reciprocal axes of the conventional cell."], "on_the_method": {"known_error": "On compounds with a large volume per atom in our tests, it missed measured formation enthalpies by 0.06 eV per atom and volumes by 1.7% on average. Its competing phases and elements may have used any of our builds. Put on one zero, their energies agreed within 0.13 meV per atom in nine of ten, but about one magnetic run in fifty ended in another state."}}, "run_times": {"relaxation_and_ground_state": ["The learned potential PET-MAD, first guess at the structure, which DFT may not use (14 atoms): 13 s on 4 vCPUs (Intel Xeon).", "Our DFT code, r²SCAN+rVV10 single point, 2 runs (14 atoms): 16 s (12 k-points) and 38 s (24 k-points, spin-polarised) on 4 vCPUs (Intel Xeon).", "Our DFT code, r²SCAN+rVV10 relaxation, 2 runs (14 atoms): 8 s (90 k-points, 2 steps) and 10 s (24 k-points, 8 steps) on 16 vCPUs (AMD EPYC).", "Our DFT code, r²SCAN+rVV10 single point with band energies, 3 runs (14 atoms, 24 k-points): from 10 s (bands at 81 k-points) to 11 s (bands at 34 k-points) on 16 vCPUs, summing to 31 s.", "Our DFT code, r²SCAN+rVV10 single point with band energies (14 atoms, 24 k-points, bands at 15 k-points): 32 s on 4 vCPUs (Intel Xeon).", "Our DFT code, r²SCAN+rVV10+SOC single point with band energies, 2 runs (14 atoms, 12 k-points): 25 s (bands at 13 k-points) and 28 s (with a search for the band edges over many further k-points) on 16 vCPUs (Intel Xeon).", "Together these used 34 vCPU-minutes."]}}